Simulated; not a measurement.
{"property": "core-level binding energies and their shifts (XPS)", "surface": "Ru(0001), with a quarter layer of O in hcp hollows (2×2)", "species": "What this step leaves on the surface.", "step": "Dissociative adsorption, on Ru(0001), with a quarter layer of O in hcp hollows (2×2): HfCl₄ dissociates at its bond to Cl", "equation": "HfCl₄ → HfCl₃* + Cl*", "notation": "A star marks what is bound to the surface.", "molecules": ["HfCl₄, hafnium tetrachloride"], "structure_from": "r²SCAN+rVV10 in our DFT code relaxed it, after a search with a learned potential. In that functional the step's energy is -2.68 eV, where a negative one is downhill. That doesn't show that the step occurs, and the product may have lower forms.", "series": ["Core levels after a step on several surfaces: HfCl₄ dissociates at its bond to Cl, changing the surface", "Core levels after a step on Ru(0001), with a quarter layer of O in hcp hollows (2×2): MCl₄ dissociates at its bond to Cl, changing the central atom M", "Core levels after a step on Ru(0001), with a quarter layer of O in hcp hollows (2×2): HfL₄ dissociates at its bond to L, changing the ligand L"], "slab": "The slab was cut from the bulk crystal, with 4 atomic layers. The lowest 2 are held at the bulk's places. Here its cell has 64 Ru, 4 O, Hf and 4 Cl in all, on 1.01 nm², which makes 0.99 of the added species per nm².", "definition": "A binding energy is the energy that takes one electron out of that atom's core shell, with the other electrons relaxed and the nuclei held, as in the main line of an X-ray photoelectron spectrum (XPS). It counts from the Fermi level. For a shift from a gas, the clean face's work function is added. A shift is this line less the other, so that a positive one is a higher binding energy. Its initial-state part is the change in the depth of the shell's Kohn–Sham level without a hole, and its final-state part is the rest, which is negative where the hole is better screened. Satellites, multiplets and vibrations are left out.", "method": "Plane-wave PAW DFT in VASP 6.6.1, in r²SCAN, RPBE and PBEsol, all on that one structure, with a cutoff of 450 eV, real-space projectors, Gaussian smearing of 0.15 eV, a shifted 3×3 mesh, and the Coulomb kernel cut off across the vacuum. The PAW files are Ru, O, Hf_sv_GW and Cl_GW. Each energy is the difference of two self-consistent total energies, with and without the hole (ΔSCF). The hole is spherical and has no spin, and the rest of the core is frozen. The runs have no spin. The electron goes to the Fermi level. Our own classical correction, for a charge and its mirror image with the calculated dipole, takes out the repulsion of the hole's periodic images. Charges are Bader's, from critic2, and count the hole's own. They're only a rough guide to a shift, since a hole makes its atom's basin swell, and the border between two atoms of one element moves easily. So a species' gain of Bader electrons overstates what the hole draws from the slab, most of all where its atom is bonded to the surface. A bond here is a distance within about 0.4 Å of the sum of two covalent radii.", "scale": "The calculation gives only differences, so each functional is made to match one measured line of each element, which no shift depends on: Hf 4f7/2 at 14.2 eV from the Fermi level in hafnium (as given by the X-Ray Data Booklet); Cl 2p3/2 at 207.39 eV in HCl gas (as given by Beach, 1985); Ru 3d5/2 at 280 eV from the Fermi level in ruthenium (as given by the X-Ray Data Booklet); O 1s at 539.9 eV in H2O gas (as given by Ozaki et al., 2016).", "known_errors": "Our lab check was on faces of metals, clean and with atoms or small molecules. r²SCAN missed 19 measured shifts of the substrate's own top atoms by 0.07 eV on average, or 20% of their mean size (RPBE by 0.06 eV and PBEsol by 0.06 eV), and by 0.1 at most, and had the right sign in 15 of the 15 of 0.2 eV or more. It missed 34 binding energies by 0.20 eV on average, or 0.05% (RPBE by 0.26 eV and PBEsol by 0.27 eV), and by 0.7 at most. In a change of those from one species or surface to another it missed by 0.29 eV, or 23% of the changes' mean size. That met our own marks. It had no case like this one, with such a species on this sort of substrate, so these values' errors may be larger. A transition metal's own line in a compound is less sure: r²SCAN missed 6 measured shifts of Ti, Cr, Fe and Co between gases by 0.45 eV on average, or 18% (HSE06 by 0.30 eV). The scale of Hf is set in a metallic crystal, and carries over to other materials less well. On such scales r²SCAN's binding energies of gases were off from measurements by -0.1 to +0.1 eV for Sn, -1.2 to -0.3 eV for Ti, -1.1 to -0.3 eV for Cr, +0.3 to +0.4 eV for Fe and +0.2 to +0.9 eV for Co (at most 0.3%), and no other element was tested. A distance between such a line and another element's has that error too, and shifts between like compounds should be surer. On the molecules by which we chose the PAW files, r²SCAN's shifts differed on average from those of all-electron PySCF, whose whole core relaxes, by 0.04 eV for Hf (2%; 3 molecules; 0.25 eV in the final-state part alone), 0.09 eV for Cl (3%; 7 molecules; 0.03 eV in the final-state part alone), 0.34 eV for Ru (5%; 3 molecules; 0.07 eV in the final-state part alone) and 0.03 eV for O (2%; 8 molecules; 0.05 eV in the final-state part alone). In tests on Al, Cu or Ru, a line moved by 0.02 eV on average and 0.07 at most with the holes twice as far apart, at the same coverage (6 holes, in PBEsol); by 0.01 eV on average and 0.02 at most with a finer k-mesh (6 holes, in PBEsol); by 0.04 eV on average and 0.14 at most with a cutoff of 600 eV and exact projectors (6 holes, in r²SCAN). At the top of a tall species the holes' distance moved one by 0.11 eV. No thicker slab of a metal was tested. No shift of a surface species from a free molecule was checked against measurements, and such a one also has the error of the face's vacuum level. The lines are for this coverage, and include the field of the species in the other cells. In three PBEsol tests outside metals, a quarter of the coverage moved a line by 0.14 to 0.37 eV, or 14 to 27% of the species' change to the vacuum level. A line also depends on its structure: bonds 0.02 Å shorter moved one molecule's Hf 4f by 0.22 eV.", "substrate": {"about": "Its own lines are of a hole in a supercell of 96 atoms of the bulk crystal, at the slab's calculated lattice. The scales' crystals have lattices of their own, so even a pure metal's line can differ a little from the one that sets its scale.", "binding_energy_eV": {"Ru 3d5/2": {"r²SCAN": 279.99, "RPBE": 280.0, "PBEsol": 279.99}}, "clean_face's_work_function_eV": {"r²SCAN": 5.21, "RPBE": 5.02, "PBEsol": 5.3}, "work_function_with_the_species_in_r²SCAN_eV": 5.75}, "lines": [{"line": "Hf 4f7/2", "atom": "Hf1", "which_is": "Hf in Cl3Hf, bonded to 3 Cl, and to O and Ru of the surface", "atoms_like_it_with_itself": 1, "bond_lengths_ang": {"Cl": [2.35, 2.51, 2.51], "surface O": [1.93], "surface Ru": [2.74]}, "height_over_the_clean_face's_outermost_heavy_atom_ang": 1.3, "binding_energy_eV": {"r²SCAN": 15.61, "RPBE": 15.49, "PBEsol": 15.4}, "shifts": [{"from": "free HfCl4's Hf bonded to 4 Cl", "eV": {"r²SCAN": -3.44, "RPBE": -3.41, "PBEsol": -3.19}, "initial-state_part_in_r²SCAN_eV": -0.69, "final-state_part_in_r²SCAN_eV": -2.75}], "in_r²SCAN": {"bader_charge_without_and_with_the_hole_e": [2.21, 2.02], "species'_gain_of_bader_electrons_with_the_hole": 1.04, "correction_for_the_hole's_images_already_included_eV": 0.0}}, {"line": "Cl 2p3/2", "atom": "Cl2", "which_is": "Cl, bonded to 3 Ru of the surface", "atoms_like_it_with_itself": 1, "bond_lengths_ang": {"surface Ru": [2.46, 2.51, 2.51]}, "height_over_the_clean_face's_outermost_heavy_atom_ang": 0.8, "binding_energy_eV": {"r²SCAN": 198.47, "RPBE": 198.56, "PBEsol": 198.64}, "shifts": [{"from": "free HfCl4's Cl bonded to Hf", "eV": {"r²SCAN": -2.45, "RPBE": -2.44, "PBEsol": -2.2}, "initial-state_part_in_r²SCAN_eV": 0.7, "final-state_part_in_r²SCAN_eV": -3.15}], "in_r²SCAN": {"bader_charge_without_and_with_the_hole_e": [-0.42, 0.0], "species'_gain_of_bader_electrons_with_the_hole": 0.63, "correction_for_the_hole's_images_already_included_eV": 0.0}}, {"line": "Cl 2p3/2", "atom": "Cl3", "which_is": "Cl in Cl3Hf, bonded to Hf, and to Ru of the surface", "atoms_like_it_with_itself": 2, "bond_lengths_ang": {"Hf": [2.51], "surface Ru": [2.48]}, "height_over_the_clean_face's_outermost_heavy_atom_ang": 1.3, "binding_energy_eV": {"r²SCAN": 198.48, "RPBE": 198.55, "PBEsol": 198.57}, "shifts": [{"from": "free HfCl4's Cl bonded to Hf", "eV": {"r²SCAN": -2.44, "RPBE": -2.46, "PBEsol": -2.26}, "initial-state_part_in_r²SCAN_eV": 0.2, "final-state_part_in_r²SCAN_eV": -2.64}], "in_r²SCAN": {"bader_charge_without_and_with_the_hole_e": [-0.58, -0.02], "species'_gain_of_bader_electrons_with_the_hole": 0.57, "correction_for_the_hole's_images_already_included_eV": -0.02}}, {"line": "Cl 2p3/2", "atom": "Cl4", "which_is": "Cl in Cl3Hf, bonded to Hf", "atoms_like_it_with_itself": 1, "bond_lengths_ang": {"Hf": [2.35]}, "height_over_the_clean_face's_outermost_heavy_atom_ang": 3.6, "binding_energy_eV": {"r²SCAN": 198.08, "RPBE": 198.18, "PBEsol": 198.18}, "shifts": [{"from": "free HfCl4's Cl bonded to Hf", "eV": {"r²SCAN": -2.84, "RPBE": -2.82, "PBEsol": -2.66}, "initial-state_part_in_r²SCAN_eV": -0.97, "final-state_part_in_r²SCAN_eV": -1.87}], "in_r²SCAN": {"bader_charge_without_and_with_the_hole_e": [-0.61, 0.04], "species'_gain_of_bader_electrons_with_the_hole": 0.7, "correction_for_the_hole's_images_already_included_eV": -0.22}}, {"line": "Ru 3d5/2", "atom": "Ru5", "which_is": "surface Ru bonded to O and 9 Ru, and to Cl of the species", "atoms_like_it_with_itself": 2, "bond_lengths_ang": {"O": [2.03], "Ru": "2.58 to 2.85", "species Cl": [2.51]}, "height_over_the_clean_face's_outermost_heavy_atom_ang": -1.1, "binding_energy_eV": {"r²SCAN": 280.1, "RPBE": 280.09, "PBEsol": 280.1}, "shifts": [{"from": "the substrate's own line", "eV": {"r²SCAN": 0.1, "RPBE": 0.09, "PBEsol": 0.11}, "initial-state_part_in_r²SCAN_eV": 0.18, "final-state_part_in_r²SCAN_eV": -0.08}], "in_r²SCAN": {"bader_charge_without_and_with_the_hole_e": [0.33, 0.01], "correction_for_the_hole's_images_already_included_eV": 0.0}}, {"line": "O 1s", "atom": "O6", "which_is": "surface O bonded to 3 Ru, and to Hf of the species", "atoms_like_it_with_itself": 1, "bond_lengths_ang": {"Ru": [2.2, 2.2, 2.49], "species Hf": [1.93]}, "height_over_the_clean_face's_outermost_heavy_atom_ang": 0.5, "binding_energy_eV": {"r²SCAN": 530.16, "RPBE": 530.22, "PBEsol": 530.44}, "in_r²SCAN": {"bader_charge_without_and_with_the_hole_e": [-1.07, -0.73], "correction_for_the_hole's_images_already_included_eV": -0.01}}, {"line": "Ru 3d5/2", "atom": "Ru7", "which_is": "surface Ru bonded to 9 Ru, and to Hf of the species", "atoms_like_it_with_itself": 1, "bond_lengths_ang": {"Ru": "2.53 to 2.79", "species Hf": [2.74]}, "height_over_the_clean_face's_outermost_heavy_atom_ang": -1.2, "binding_energy_eV": {"r²SCAN": 279.5, "RPBE": 279.52, "PBEsol": 279.52}, "shifts": [{"from": "the substrate's own line", "eV": {"r²SCAN": -0.5, "RPBE": -0.47, "PBEsol": -0.47}, "initial-state_part_in_r²SCAN_eV": -0.53, "final-state_part_in_r²SCAN_eV": 0.03}], "in_r²SCAN": {"bader_charge_without_and_with_the_hole_e": [-0.27, -0.54], "correction_for_the_hole's_images_already_included_eV": 0.0}}, {"line": "Ru 3d5/2", "atom": "Ru8", "which_is": "surface Ru bonded to 9 Ru, and to Cl of the species", "atoms_like_it_with_itself": 3, "bond_lengths_ang": {"Ru": "2.58 to 2.76", "species Cl": [2.48]}, "height_over_the_clean_face's_outermost_heavy_atom_ang": -1.2, "binding_energy_eV": {"r²SCAN": 279.71, "RPBE": 279.74, "PBEsol": 279.76}, "shifts": [{"from": "the substrate's own line", "eV": {"r²SCAN": -0.28, "RPBE": -0.26, "PBEsol": -0.23}, "initial-state_part_in_r²SCAN_eV": -0.23, "final-state_part_in_r²SCAN_eV": -0.05}], "in_r²SCAN": {"bader_charge_without_and_with_the_hole_e": [0.12, -0.17], "range_of_the_like_atoms'_initial-state_shifts_from_this_one_eV": [-0.13, 0.01], "correction_for_the_hole's_images_already_included_eV": 0.0}}], "agreement_of_the_functionals": {"shifts_whose_sign_they_agree_on": 6, "shifts_whose_sign_they_disagree_on": 0, "other_shifts_within_0.1_eV_of_zero_in_one_or_more": 1, "their_mean_span": "0.14 eV, or 8% of the shifts' mean size"}, "clean_face's_top_atoms'_binding_energies_in_r²SCAN_eV": ["O bonded to 3 Ru, 0.0 Å deep: 530.12", "Ru bonded to O and 9 Ru, 1.1 Å deep: 280.10", "Ru bonded to 9 Ru, 1.2 Å deep: 279.49", "Ru bonded to 12 Ru, 3.2 Å deep: 280.20"], "structure": {"about": "In Å, with z along the outward normal. The atoms with lines are numbered, and the rest of the species and the slab's nearest atoms follow.", "cell_ang": [[10.788, 0.0, 0.0], [-5.394, 9.343, 0.0], [0.0, 0.0, 22.0]], "atoms": ["Hf1 0.00 0.00 0.00", "Cl2 -0.01 4.30 -0.42", "Cl3 -2.36 0.85 0.05", "Cl4 -0.01 -0.17 2.34", "Ru5 1.28 3.36 -2.35", "O6 0.00 -1.78 -0.76", "Ru7 -0.01 1.12 -2.50", "Ru8 -2.65 1.02 -2.41", "Cl 2.36 0.86 0.05", "O 2.79 4.18 -1.28", "Ru 1.33 -1.32 -2.44", "Ru -1.34 -1.32 -2.44", "Ru -0.01 5.72 -2.43", "Ru 2.63 1.02 -2.41", "Ru -0.01 -3.58 -2.47", "Ru -1.30 3.36 -2.35", "Ru -1.36 1.85 -4.51", "Ru 1.35 1.85 -4.51", "Ru -0.01 -0.49 -4.52", "Ru -2.72 -0.52 -4.48", "Ru -0.01 4.14 -4.48", "Ru -4.07 1.83 -4.45", "Ru 2.69 4.17 -4.52", "Ru -3.97 -1.35 -2.38", "Ru -4.15 3.33 -2.39", "Ru -5.40 1.12 -2.38", "Ru 2.70 5.81 -2.40", "Ru 4.14 3.33 -2.39", "O -2.81 4.18 -1.28", "O -5.40 -0.52 -1.26"]}, "run_times": ["the ground state of a slab in VASP, in PBEsol and then RPBE and then r²SCAN (73 atoms): 1,904 s on 16 vCPUs (AMD EPYC).", "a core hole of a slab in VASP, in PBEsol and then RPBE and then r²SCAN, 8 runs (73 atoms): 1,284 to 2,837 s each on 16 vCPUs (AMD EPYC, Intel Xeon)."]}